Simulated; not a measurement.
{"formula": "C24H30N4O6P2", "space_group": "P-1", "property": "relaxed structure and formation energy", "method": {"name": "r²SCAN+rVV10", "program": "dft", "known_error": "On molecular and organic crystals with hydrogen in our tests, none with a Hubbard U, it put 14 formation energies 0.1 eV per atom below their measured enthalpies, and made volumes 5% too small, on average. Its competing phases and elements may have used any of our builds. Put on one zero, their energies agreed within 0.13 meV per atom in nine of ten, but about one magnetic run in fifty ended in another state."}, "notes": ["The hull is built from a list of measured and predicted phases of these elements, in the same method. Most of those were relaxed by a learned potential and then loosely by DFT, which in a few left the potential's cell as it was.", "The formation energy leaves out zero-point energy, which matters with so much hydrogen, and in our tests those of compounds rich in N–H bonds lay 0.06 to 0.19 eV per atom below their measured enthalpies.", "The cohesive energy is relative to free atoms, and not to free molecules.", "An organic compound can lie far above the hull and still keep, since its bonds change only over high barriers.", "The groups are judged by their atoms' distances, and leave out bonds to metals.", "A label such as C1 counts that element's sites, in the structure's order.", "The formation energy is relative to graphite, H₂ molecules, black P (measured enthalpies usually start from red P or else from white P, which lies higher), O₂ molecules and N₂ molecules.", "Our list of phases has no other structure of this formula, so none was compared.", "In a crystal of molecules, the gap in r²SCAN+rVV10 was typically 35 to 45% narrower than by G₀W₀ in our tests."], "structure": {"cell": {"a": 7.855, "b": 9.306, "c": 9.668, "alpha": 119.79, "beta": 101.23, "gamma": 98.67}, "sites": [["C", "2i", -0.0204, 0.1688, 0.4682], ["C", "2i", 0.0023, 0.1634, 0.2109], ["C", "2i", 0.045, 0.5911, 0.0514], ["C", "2i", 0.0613, 0.2926, 0.9177], ["C", "2i", 0.1757, 0.4115, 0.4908], ["C", "2i", 0.2288, 0.5007, 0.669], ["C", "2i", 0.2465, 0.3527, 0.9869], ["C", "2i", 0.2383, 0.6512, 0.1209], ["C", "2i", 0.2608, 0.4963, 0.4229], ["C", "2i", 0.3346, 0.5319, 0.0894], ["C", "2i", 0.3497, 0.6624, 0.7656], ["C", "2i", 0.3833, 0.6567, 0.5277], ["H", "2i", 0.0065, 0.8449, 0.1635], ["H", "2i", -0.0202, 0.2483, 0.1667], ["H", "2i", 0.0809, 0.7516, 0.4392], ["H", "2i", 0.1251, 0.9378, 0.8435], ["H", "2i", 0.1261, 0.9494, 0.6297], ["H", "2i", 0.0868, 0.1364, 0.5275], ["H", "2i", 0.1076, 0.1051, 0.167], ["H", "2i", 0.1728, 0.4449, 0.7311], ["H", "2i", 0.2322, 0.436, 0.2891], ["H", "2i", 0.326, 0.2618, 0.9595], ["H", "2i", 0.3848, 0.7402, 0.9012], ["H", "2i", 0.3819, 0.0565, 0.5687], ["H", "2i", 0.4523, 0.7258, 0.4819], ["H", "2i", 0.4809, 0.5776, 0.1441], ["H", "2i", 0.5182, 0.8646, 0.7732], ["P", "2i", 0.3598, 0.8804, 0.2421], ["O", "2i", 0.2927, 0.9763, 0.3898], ["O", "2i", 0.3425, 0.9422, 0.1236], ["O", "2i", 0.4361, 0.1132, 0.6965], ["N", "2i", 0.0507, 0.2569, 0.3931], ["N", "2i", 0.4256, 0.7388, 0.696]], "relaxed_in": "r²SCAN+rVV10", "before_relaxation": {"source": "a measured one from the Crystallography Open Database", "space_group": "P-1", "cell": {"a": 7.79, "b": 9.795, "c": 9.91, "alpha": 119.46, "beta": 99.98, "gamma": 101.48}, "sites": [["C", "2i", 0.0063, 0.1763, 0.4778], ["C", "2i", 0.0376, 0.1714, 0.2316], ["C", "2i", 0.0483, 0.5873, 0.0495], ["C", "2i", 0.055, 0.3042, 0.9269], ["C", "2i", 0.1901, 0.4237, 0.5024], ["C", "2i", 0.2341, 0.5148, 0.674], ["C", "2i", 0.2411, 0.3634, 0.9971], ["C", "2i", 0.2441, 0.6472, 0.1229], ["C", "2i", 0.2704, 0.511, 0.4378], ["C", "2i", 0.3353, 0.5351, 0.096], ["C", "2i", 0.3436, 0.6757, 0.7664], ["C", "2i", 0.3804, 0.6706, 0.5381], ["H", "2i", 0.0056, 0.81, 0.1381], ["H", "2i", 0.0192, 0.2408, 0.1918], ["H", "2i", 0.0607, 0.7647, 0.4538], ["H", "2i", 0.0729, 0.9224, 0.8173], ["H", "2i", 0.0752, 0.9332, 0.6082], ["H", "2i", 0.1062, 0.168, 0.542], ["H", "2i", 0.1382, 0.1332, 0.2036], ["H", "2i", 0.1873, 0.4635, 0.724], ["H", "2i", 0.2472, 0.4579, 0.3255], ["H", "2i", 0.3066, 0.2897, 0.9795], ["H", "2i", 0.3688, 0.7343, 0.8792], ["H", "2i", 0.384, 0.071, 0.577], ["H", "2i", 0.4329, 0.7255, 0.4932], ["H", "2i", 0.4626, 0.5737, 0.1445], ["H", "2i", 0.483, 0.848, 0.755], ["P", "2i", 0.3762, 0.8667, 0.246], ["O", "2i", 0.2895, 0.9533, 0.3757], ["O", "2i", 0.3766, 0.9289, 0.1348], ["O", "2i", 0.4298, 0.1227, 0.6765], ["N", "2i", 0.0799, 0.2655, 0.4072], ["N", "2i", 0.4164, 0.7526, 0.6994]]}}, "values": {"formation_energy_eV_per_atom": -0.339, "energy_above_hull_meV_per_atom": 158, "cohesive_energy_eV_per_atom": 4.86, "band_gap_eV": 3.2, "gap_is_direct": true, "least_direct_gap_eV": 3.2, "density_g_per_cm3": 1.54, "volume_Å3_per_atom": 8.72, "magnetic_order": "none", "covalent_groups_of_non_metals_per_formula_unit": {"C7H11N2": 2, "C10H8O6P2": 1}, "dimensions_of_bonding": 0, "is_polar": false, "nearest_neighbours_Å": {"H–O": 1.03, "H–N": 1.06, "C–H": 1.08, "C–N": 1.34, "C–C": 1.37, "P–O": 1.51}, "neighbours": {"C1 and C2": "3 H at 1.09 to 1.10 Å and 1 N at 1.46 Å", "C3": "3 C (1 at 1.42 and 2 at 1.43 Å)", "C4, C6, C7, C9 and C10": "1 H at 1.08 Å and 2 C at 1.37 to 1.42 Å (C–C–C 120 to 121°)", "C5": "1 N at 1.34 Å and 2 C at 1.42 Å", "C8": "2 C at 1.38 and 1.43 Å (119° apart) and 1 P at 1.82 Å", "C11 and C12": "1 H at 1.08 Å, 1 N at 1.35 Å and 1 C at 1.37 Å (N–C–C 121°)", "H1, H2, H3, H4, H5, H6, H7, H8, H9, H10, H11, H13 and H14": "1 C at 1.08 to 1.10 Å", "H12": "1 O at 1.03 Å, facing 1 O at 1.46 Å (O–H···O 176°)", "H15": "1 N at 1.06 Å, facing 1 O at 1.62 Å (N–H···O 175°)", "P": "3 O (2 at 1.51 and 1 at 1.58 Å) and 1 C at 1.82 Å", "O1": "1 H at 1.46 Å (bonded to another atom) and 1 P at 1.51 Å", "O2": "1 P at 1.51 Å", "O3": "1 H at 1.03 Å and 1 P at 1.58 Å", "N1": "3 C (1 at 1.34 and 2 at 1.46 Å)", "N2": "1 H at 1.06 Å and 2 C at 1.35 Å (C–N–C 120°)"}, "lowest_mixture_of_other_formulas": [{"formula": "(NH4)4P2O7", "space_group": "C2/c", "share_of_atoms": 0.377, "formation_energy_eV_per_atom": -1.087, "structure_is_from": "the Materials Project"}, {"formula": "CH4", "space_group": "I-43m", "share_of_atoms": 0.303, "formation_energy_eV_per_atom": -0.258, "structure_is_from": "the Materials Project"}, {"formula": "C", "share_of_atoms": 0.303}, {"formula": "PN2H", "space_group": "P2_12_12_1", "share_of_atoms": 0.017, "formation_energy_eV_per_atom": -0.521, "structure_is_from": "the Materials Project"}], "energy_above_that_mixture_meV_per_atom": 158}, "measured": ["The calculation began from the structure of COD 4508214 (Crystal Growth & Design, 2013, doi:10.1021/cg400859e)."], "notes_on_the_results": {"notes": ["DFT reaches this structure both by itself and after a learned potential has taken the relaxation's first steps. No distortion of lower symmetry was looked for, except any that an order of spins or orbitals brings, so the crystal may be unstable against one.", "Its volume ends 6% smaller than in the measured structure from which it began. The calculation leaves out thermal and zero-point expansion.", "The strongest bonds, judged by their lengths, form separate C₁₀H₈P₂O₆ and C₇H₁₁N₂ groups, and the shortest contact between those is H–O at 1.46 Å. That joins two of one kind of part, and not parts of different kinds. Between atoms other than H it is O–O at 2.49 Å.", "No moments survive from a start with parallel spins.", "The band gap is direct, at Γ."]}, "run_times": {"relaxation_and_ground_state": ["The learned potential PET-MAD, first guess at the structure, which DFT may not use (66 atoms): 28 s on 4 vCPUs (Intel Xeon).", "r²SCAN+rVV10 single point, 2 runs (66 atoms, 18 k-points, spin-polarised): 9 to 29 s each on 16 vCPUs.", "r²SCAN+rVV10 relaxation, 4 runs (66 atoms): from 20 s (12 k-points, 10 steps) to 41 s (18 k-points, 14 steps) on 16 vCPUs, summing to 2.1 min.", "r²SCAN+rVV10 single point with band energies, 2 runs (66 atoms, 18 k-points): 6 s (bands at 7 k-points) and 34 s (bands at 88 k-points) on 16 vCPUs.", "Together these used 57 vCPU-minutes."]}}